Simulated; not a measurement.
{"film": "amorphous In–Ga–Zn oxide (In:Ga:Zn = 5:1:6)", "defect": "one added H", "method": "Plane-wave PAW DFT in VASP 6.6.1, with the potentials In_d, Ga_d_GW, Zn, O and H, at 450 eV, in a periodic amorphous cell of about 72 metal atoms, made self-consistent at the one k-point (¼, ¼, ¼). Each run begins with a rough one in PBEsol, which in a charged cell gives a BRMIX warning, as it starts from neutral atoms. Every run is a single point at a structure that r²SCAN relaxed in our DFT code, in a cell that a learned potential had quenched. A defect's structure is a minimum from a search about one site. It needn't be the lowest there, nor its charge the stable one. The cell has one defect for about 100 O, and a uniform background cancels any charge. Its O are matched to the perfect film's by the least movement, which also names any vacant site, and a distance from the defect is from the nearest of that site and its H. r²SCAN and LAK are meta-GGAs, and HSE06 is a screened hybrid. A shift is a core electron's binding energy, as XPS sees it, less its element's mean in the perfect cell. An initial-state shift has no hole, and is that of the depth of r²SCAN's 1s level, for the metals too. A shift with the hole comes from the cost in total energy of taking an electron from one atom's O 1s, In 3d, Ga 2p or Zn 2p shell and out of the cell, while the valence electrons relax, without spin, and the atoms and the other core electrons are held. That cost less the 1s level's depth is set against its mean over eight O, or two atoms of that metal, drawn at random from the perfect cell, and the difference is added to the initial-state shift. A defect's cell is aligned with the perfect one on the levels of the half of the atoms that lie furthest from the defect. The atoms described are any hydroxyl's O, the nearest metal to any H on metal and, where electrons are trapped, the nearby metal or pair of metals whose spheres gain most s electrons in r²SCAN. Beside an H, those must also match the metals that hold the electrons in our DFT code. If that leaves no O or no metal, the most changed one is added, which is that within 4 Å whose 1s level the defect moves most, up or down. In, Ga and Zn count as bonded to O within 2.65, 2.35 and 2.5 Å, and to H within 2.45, 2.2 and 2.25, and H to O within 1.3.", "film's_making": "The film is modelled by 7 cubic, periodic and stoichiometric cells of 162 atoms, with no surface and no hydrogen of their own. A learned potential cooled each from a melt, at 10 K/ps from 1,900 to 700 K, at no pressure. 1 more of this film's cells was dropped for beginning to crystallise. r²SCAN relaxed the cells to zero pressure, though a cube keeps a shear stress of about 1 GPa, and aged them: it put a vacancy (neutral, and +2) or a proton at each O, or a hydride beside each metal atom, relaxed, undid that and relaxed again, and kept any form that was over 0.04 eV lower with no O–O or metal–metal bond. A wider search can still find lower ones. A sputtered or ALD film isn't made so, and its structure may differ.", "known_errors": "An initial-state shift can have the wrong sign beside a defect: in our first 450 or so defects, r²SCAN's hole added 0.4 to 1.0 eV at a hydroxyl, and took 0.3 to 1.0 eV from a metal with trapped electrons, 0.2 ± 0.1 from a hydride's metal and 0.1 ± 0.2 from an O beside a vacancy. Beside a charged defect that was alone, with no free carriers, the shifts would be roughly 0.2 eV higher for each positive charge and lower for each negative one, which can be 100% of them, and that isn't added. The few drawn atoms leave the zero of the shifts with a hole unsure by about 0.04 eV, or 8% of a shift of 0.5 eV. In five defects' cells, a cutoff of 600 eV or four k-points moved r²SCAN's shifts by at most 0.01 eV, or 2% of their mean size. Between gases, such shifts were within about 5% of those of PySCF with all electrons, though each metal had only two or three gases. No larger cell was tried, and no second code has repeated a film.", "lab_check": "Against hydroxyls' measured O 1s shifts in eight crystalline hydroxides and oxyhydroxides, r²SCAN's were 14% (0.16 eV) off on average, mostly too small, which passes our bar of 25%. LAK's and HSE06's were 12% off. In amorphous InGaZnO₄, ZnGa₂O₄ and ZnAl₂O₄, seven separations of O 1s from a metal's line, less the same in that metal's own oxide, were 92% (0.23 eV) off in r²SCAN, which misses that bar, though the sources themselves scatter by 0.1 to 0.3 eV. The shifts of metal–metal bonds in GaSe and InSe had the right sign and were 33% too small, but are too few for a test. No shift at a vacancy or a hydride was checked.", "series": "XPS shifts: added H atoms in amorphous In–Ga–Zn oxide (In:Ga:Zn = 5:1:6)", "cell": {"name": "cell 4, site 100", "atoms_with_no_defect": "In30 Ga6 Zn36 O90", "side_Å": 12.75, "film's_density_g/cm³": 6.14}, "charge": "−1", "hydrogen_is": "a hydroxyl", "atoms_within_4_Å_of_the_defect_or_described_below,_by_their_numbers_in_this_cell,_xyz_in_Å": "H 162: 0.00 0.00 0.00; O 150: 0.86 -0.01 0.45; O 100: -1.09 1.90 -0.33; Zn 63: 0.13 -0.27 2.34; Zn 40: -1.10 0.88 -2.09; In 28: 0.81 2.35 0.58; In 7: 1.67 -1.40 -1.34; O 132: -1.61 -1.30 -1.60; O 130: 0.65 0.08 -2.62; O 94: -1.73 -1.05 1.80; O 155: 0.61 -2.77 -0.07; O 88: 0.02 1.62 2.68; In 13: -2.87 -1.29 0.05; O 76: 1.90 2.23 -1.21; Ga 33: -2.57 1.92 0.78; Zn 54: 3.21 1.25 -0.36; In 23: -0.67 -2.99 1.71; Zn 61: -0.92 -3.15 -1.34; O 149: 3.56 -0.61 -0.75; O 90: -3.71 0.74 -0.04; O 143: 0.51 -1.93 3.22; Zn 46: 1.29 1.98 -3.12; In 9: 2.01 2.59 3.16", "about_this_form": ["A wider search in r²SCAN has since found a lower form at this site and charge.", "In r²SCAN this form's highest filled level lies over the conduction edge or within 0.3 eV of it, so in a larger cell the band may take its electrons.", "Its H is bonded as at charge +1, and metals nearby trap the two further electrons. Except in Ga-rich films with no In, such forms nearly always lie over their site's form at +1 in HSE06, even with the Fermi level at the conduction edge.", "The film doesn't go back once this defect is undone, so its changes include a lasting rearrangement."], "atoms": [{"line": "O 1s of atom 150", "is": "a hydroxyl's O", "neighbours_(and_how_many_O_each_metal_has)": "Zn at 2.05 Å (4 O), In at 2.37 Å (5 O), In at 2.41 Å (6 O); H at 0.970 Å", "from_the_defect_Å": 0.97, "in_the_perfect_film": "Zn at 1.99 Å (4 O), Zn at 2.10 Å (5 O), In at 2.10 Å (5 O), In at 2.19 Å (5 O)", "moved_from_there_Å": 0.39, "initial-state_shift_in_r²SCAN_eV": 0.48, "of_which_the_change_from_the_perfect_film_eV": 0.63, "shift_with_the_hole_eV": {"r²SCAN": 1.15, "LAK": 1.29, "HSE06": 1.13}}, {"line": "In 3d of atom 9", "is": "a metal with a share of the trapped electrons", "neighbours": "O at 2.10, 2.21, 2.26 and 2.60 Å; nearest metal In at 2.86 Å", "from_the_defect_Å": 4.55, "in_the_perfect_film": "O at 2.04, 2.04, 2.16, 2.30, 2.40 and 2.57 Å; nearest metal Ga at 2.96 Å", "moved_from_there_Å": 0.27, "s_electrons_gained_in_r²SCAN": 0.17, "initial-state_shift_in_r²SCAN_eV": 0.45, "of_which_the_change_from_the_perfect_film_eV": -0.08, "shift_with_the_hole_eV": {"r²SCAN": -0.19, "LAK": -0.19, "HSE06": -0.21}}], "other_atoms_within_4_Å": {"columns": "the atom (and its neighbours), its distance from the defect in Å, its initial-state shift in r²SCAN, and the change in that from the perfect film, in eV", "rows": ["O 100 (In2GaZn) 2.22 0.26 0.01", "Zn 63 (4 O) 2.36 0.17 -0.11", "Zn 40 (5 O) 2.52 -0.22 0.05", "In 28 (5 O) 2.55 0.14 0.01", "In 7 (6 O, was 5 O) 2.56 0.29 0.18", "O 132 (InZn3) 2.62 -0.26 -0.07", "O 130 (InZn3) 2.70 -0.31 -0.29", "O 94 (In3Zn) 2.72 -0.05 -0.09", "O 155 (In2Zn2) 2.83 -0.30 -0.14", "O 88 (In2GaZn) 3.13 0.20 -0.34", "In 13 (5 O) 3.15 -0.10 -0.01", "O 76 (InZn2, was In2Zn2) 3.17 -0.72 -0.74", "Ga 33 (4 O) 3.30 0.07 0.03", "Zn 54 (3 O, was 5 O) 3.47 0.58 0.76", "In 23 (6 O) 3.51 -0.35 -0.03", "Zn 61 (4 O) 3.55 -0.17 -0.05", "O 149 (InZn3) 3.68 0.43 0.39", "O 90 (In2GaZn) 3.78 0.17 0.02", "O 143 (InZn3) 3.79 -0.02 -0.09", "Zn 46 (5 O, was 4 O) 3.92 -0.39 -0.18"]}, "initial-state_shifts_in_r²SCAN_of_the_cell's_89_O_other_than_a_hydroxyl's": {"mean_change_from_the_perfect_film_of_the_10_within_4_Å_eV": -0.14, "greatest_eV": {"here": 0.83, "at_the_same_sites_in_the_perfect_film": 1.01}, "number_over_+0.8_eV": {"here": 1, "at_the_same_sites_in_the_perfect_film": 1}}, "rough_addition_to_the_shifts_beside_the_defect_if_it_were_alone,_with_no_background_or_free_carriers,_as_a_point_charge_in_the_film's_calculated_static_permittivity_eV": -0.2, "mean_seconds_for_one_hole_on_16_vCPUs,_with_the_last_two_starting_from_r²SCAN's_orbitals": {"the start in PBEsol": 248, "r²SCAN": 395, "LAK": 570, "HSE06": 2621}, "run_times": ["r²SCAN ground state, with core levels and field gradients, in VASP, 2 runs (162 to 163 atoms): 558 to 704 s each on 16 vCPUs (AMD EPYC, Intel Xeon).", "single points with a core hole in r²SCAN, then LAK, then HSE06, in VASP, 2 runs (163 atoms): 3,637 to 4,035 s each on 16 vCPUs (AMD EPYC).", "LAK ground state, with core levels and field gradients, in VASP (163 atoms): 646 s on 16 vCPUs (AMD EPYC).", "HSE06 ground state, with core levels and field gradients, in VASP (163 atoms): 2,965 s on 16 vCPUs (AMD EPYC)."]}